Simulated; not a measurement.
{"formula": "Li6FeN4", "space_group": "P4_2/nmc", "property": "relaxed structure and formation energy", "method": {"name": "r²SCAN", "program": "dft", "known_error": "On compounds other than oxides and halides in our tests, it missed measured formation enthalpies by 0.06 eV per atom and volumes by 1.6% on average. Its competing phases and elements may have used any of our builds. Put on one zero, their energies agreed within 0.13 meV per atom in nine of ten, but about one magnetic run in fifty ended in another state."}, "notes": ["A learned potential took the relaxation's first steps, and DFT finished it. No distortion of lower symmetry was looked for, except any that an order of spins or orbitals brings, so the crystal may be unstable against one.", "The hull is built from a list of measured and predicted phases of these elements, in the same method. Most of those were relaxed by a learned potential and then loosely by DFT, which in a few left the potential's cell as it was.", "In our tests the cohesive energies of 22 transition metals missed by 0.4 eV per atom on average, and a compound carries its elements' errors in proportion.", "A label such as Li1 counts that element's sites, in the structure's order.", "The formation energy is relative to bcc Li, ferromagnetic bcc Fe and N₂ molecules.", "Our list of phases has no other structure of this formula, so none was compared.", "The relaxed crystal is itself among the listed phases, one from the Materials Project.", "r²SCAN can choose the wrong magnetic order, or give one to a crystal that really has none."], "caution": "Some of these results are doubtful; see the notes after them.", "values": {"formation_energy_eV_per_atom": -0.508, "energy_above_hull_meV_per_atom": 0, "cohesive_energy_eV_per_atom": 3.53, "band_gap_eV": 0.92, "gap_is_direct": false, "least_direct_gap_eV": 1.09, "density_g_per_cm3": 2.57, "volume_Å3_per_atom": 9.0, "magnetic_order": "antiferromagnetic", "kind_of_order_is_decided_in_this_method": true, "net_moment_μB_per_formula_unit": 0.0, "dimensions_of_bonding": 3, "is_polar": false, "nearest_neighbours_Å": {"Fe–N": 1.75, "Li–N": 1.97}, "neighbours": {"Li1": "4 N (2 at 1.97 and 2 at 2.21 Å, the nearest two 119° apart) [LiN₄ tetrahedron, uneven bonds, angles 100 to 119°]", "Li2": "4 N at 2.06 Å [LiN₄, with angles of 85, 105, 112 and 129°]", "Fe": "4 N at 1.75 Å [FeN₄ tetrahedron, angles 105 to 118°]", "N": "1 Fe at 1.75 Å and 6 Li (1 at 1.97, 4 at 2.06 and 1 at 2.21 Å)"}, "shortest_distances_of_other_pairs_Å": {"Li–Li": 2.34, "Li–Fe": 2.58}, "lowest_mixture_of_other_formulas": [{"formula": "Li7FeN4", "space_group": "P4_2/nmc", "share_of_atoms": 0.545, "formation_energy_eV_per_atom": -0.516, "structure_is_by_analogy": true}, {"formula": "Li3FeN2", "space_group": "Ibam", "share_of_atoms": 0.273, "formation_energy_eV_per_atom": -0.563, "structure_is_from": "the Materials Project"}, {"formula": "LiN", "space_group": "Immm", "share_of_atoms": 0.182, "formation_energy_eV_per_atom": -0.388, "structure_is_from": "OQMD"}], "energy_above_that_mixture_meV_per_atom": -2}, "structure": {"origin_choice": 2, "cell": {"a": 6.4, "c": 4.836}, "sites": [["Li", "4d", 0.25, 0.25, 0.1426], ["Li", "8f", 0.5351, 0.4649, 0.25], ["Fe", "2a", 0.75, 0.25, 0.75], ["N", "8g", 0.25, 0.5155, 0.4353]], "relaxed_in": "r²SCAN", "before_relaxation": {"source": "a calculated one from the Materials Project", "space_group": "P4_2/nmc", "origin_choice": 2, "cell": {"a": 6.477, "c": 4.901}, "sites": [["Li", "4d", 0.25, 0.25, 0.1383], ["Li", "8f", 0.5348, 0.4652, 0.25], ["Fe", "2a", 0.75, 0.25, 0.75], ["N", "8g", 0.25, 0.5155, 0.4354]]}}, "notes_on_the_results": {"notes": ["Through its 4 N, Li1 shares edges with 6 Li, and corners with 8 Li (Li–N–Li 95 to 121°) and 4 Fe. Through its 4 N, Li2 shares edges with 4 Li and 1 Fe, and corners with 12 Li (Li–N–Li 84 to 158°) and 2 Fe. Through its 4 N, Fe shares edges with 4 Li, and corners with 16 Li.", "The band gap is indirect, from Z to X. The least direct gap lies at Z.", "Without a U, the gap in r²SCAN of a compound with moments on an open d shell can be several times too narrow."]}, "run_times": {"relaxation_and_ground_state": ["The learned potential PET-OMat, first guess at the structure, which DFT may not use (22 atoms): 9 s on 4 vCPUs (AMD EPYC).", "r²SCAN single point, 7 runs (22 atoms): from 9 s (96 k-points, light settings) to 21 s (96 k-points, spin-polarised, light settings) on 4 vCPUs (Intel Xeon), summing to 1.9 min.", "r²SCAN single point, 8 runs (spin-polarised): from 7 s (22 atoms, 192 k-points) to 14 s (44 atoms, 4×4×4 k-mesh, light settings) on 16 vCPUs, summing to 82 s.", "r²SCAN relaxation (22 atoms, 96 k-points, spin-polarised, 6 steps): 7 s on 16 vCPUs (AMD EPYC).", "r²SCAN single point with band energies, 2 runs (22 atoms, 180 k-points, spin-polarised): 22 s (bands at 17 k-points) and 52 s (bands at 90 k-points) on 16 vCPUs (Intel Xeon).", "Together these used 51 vCPU-minutes."]}}